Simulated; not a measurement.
{"conductor": "Pd2Al3 (D513)", "space_group": "P-3m1 (164)", "shape": "a free-standing wire along [2-1-10]", "atoms_in_the_bare_cut's_repeat": "Al4Pd3", "nominal_diameter_nm_at_r²SCAN's_lattice": 0.58, "series": ["The wires of Pd2Al3 (D513) along [2-1-10]"], "about": "The ballistic conductance counts the channels that are open along the current, with the atoms at rest. It's the most that this perfect periodic structure could pass, with ideal contacts, and isn't a resistivity: a real line conducts far less once it's longer than a mean free path, and roughness can scatter its surface's states most.", "method": "Plane-wave PAW DFT in VASP, in r²SCAN, PBEsol, RPBE and PBEsol+SOC, at 450 eV, with the datasets Al and Pd, about 11 Å of vacuum and no dipole correction. The structure is r²SCAN's, and in PBEsol and RPBE it's scaled evenly to that method's own bulk volume, without being relaxed again. PBEsol+SOC adds spin–orbit coupling to PBEsol's converged potential, without further self-consistency. The self-consistent run, which gives the work function, has a Gaussian smearing of 0.06 eV, and k-points that span 60 Å or more. In its fixed potential we took the bands and their slopes at 70 k-points in r²SCAN, on a mesh that is 6 times as fine near the Fermi level. Our own script then continued each level linearly across its cell of that mesh, found the chemical potential at 300 K, and averaged the number of open channels over the electrons' energies. The bulk's values are calculated likewise, along the same direction. The nominal diameter and cross-section are those of a cylinder that holds the conductor's atoms at the bulk's mean volume for an atom. The excess energy is at 0 K, over as much of the bulk crystal as its atoms make, with the rest as Pd metal. That is a lower bound, as the conductor may form a richer compound before it can stand beside that element. 1 fΩ m² is 10⁻¹⁵ Ω m², and one quantum is 77.5 µS.", "structure_found_by": "Of the round cuts of about this diameter through the crystal, we took the one that breaks the fewest bonds for its girth and keeps near the formula, by a count of bonds and not by DFT. It keeps r²SCAN's bulk lattice along its axis, in the shortest repeat. PBEsol relaxed all its atoms, both as cut and from a shaken start with no symmetry. The shaken one ended no lower, to within 4 meV, so r²SCAN then relaxed the other. Longer repeats and other packings weren't searched, so it needn't be the lowest form, and a real wire might reconstruct or break up. r²SCAN's relaxation has 0.1 eV of smearing, and k-points that span 80 Å or more. With those it also tried a start with parallel moments and one with mixed signs. No moment of 0.1 μB stayed that lowers the cell by 3 meV, so the final runs start with no spin. r²SCAN was also searched again with its final run's settings, from parallel and mixed moments, and the lowest settled state is taken if it's over 3 meV lower, in that method alone and with no further relaxation.", "tests": "Our sums gave free electrons' exact conductance within 1% in one, two and three dimensions, but they can miscount at a node or a small gap, usually upwards, unless the mesh there is very fine. Several metals' bulk conductances are within about 1% of those that a second code, our DFT code, gave by another method, and CoSi's and CuAl2's within 3%. A finer mesh moved most tested bulks' by at most about 1%. In six wires, of Cu, Ru, Mo, NiAl, CoSi and NbAs, a cutoff of 600 eV, 5 Å more vacuum or denser k-points in the self-consistent run moved r²SCAN's conductance by at most 1.3%, its excess energy by 0.2% and its work function by 0.09 eV (2%). Two other settings matter more. ", "lab_check": "The conductance hasn't been checked against measurements. The work functions missed our check, on 24 clean faces of ten elements, in films of 1.5 nm or more, against Derry, Kern and Worth's recommended values (as arXiv:1902.07811 quotes them). On average r²SCAN's were 0.28 eV (5.9%) off, PBEsol's 0.20 eV (4.2%) and RPBE's 0.41 eV (8.7%), mostly too low, where our mark was 5%. Their changes between faces were 38 to 43% off, against a mark of 35%, though about 89% had the right sign.", "results": {"r²SCAN": {"ballistic_conductance_along": {"[2-1-10]": {"in_quanta_of_2e2_over_h": 3.76, "per_area_of_the_cross_section_per_fOhm_m2": 1.1, "the_bulk's_per_fOhm_m2": 0.538, "over_the_bulk's": 2.05, "quanta_with_the_chemical_potential_shifted_by_eV": {"-0.2": 2.71, "-0.1": 4.63, "+0.1": 2.92, "+0.2": 3.57}, "conductivity_over_the_bulk's_if_all_states_had_one_lifetime": 1.42}}, "density_of_states_at_the_chemical_potential_per_eV_and_atom_of_the_conductor": 0.572, "the_bulk's_density_of_states": 0.22, "work_function_eV": 4.28, "excess_energy_eV_per_atom": 1.121, "excess_energy_per_nominal_surface_J_m2": 1.64}, "PBEsol": {"lengths_scaled_by": 0.9976, "ballistic_conductance_along": {"[2-1-10]": {"in_quanta_of_2e2_over_h": 4.13, "per_area_of_the_cross_section_per_fOhm_m2": 1.22, "the_bulk's_per_fOhm_m2": 0.558, "over_the_bulk's": 2.18, "quanta_with_the_chemical_potential_shifted_by_eV": {"-0.2": 2.65, "-0.1": 4.72, "+0.1": 3.46, "+0.2": 3.87}, "conductivity_over_the_bulk's_if_all_states_had_one_lifetime": 1.58}}, "density_of_states_at_the_chemical_potential_per_eV_and_atom_of_the_conductor": 0.609, "the_bulk's_density_of_states": 0.239, "work_function_eV": 4.3, "excess_energy_eV_per_atom": 1.159, "excess_energy_per_nominal_surface_J_m2": 1.7}, "RPBE": {"lengths_scaled_by": 1.014, "ballistic_conductance_along": {"[2-1-10]": {"in_quanta_of_2e2_over_h": 4.47, "per_area_of_the_cross_section_per_fOhm_m2": 1.28, "the_bulk's_per_fOhm_m2": 0.546, "over_the_bulk's": 2.34, "quanta_with_the_chemical_potential_shifted_by_eV": {"-0.2": 2.7, "-0.1": 4.81, "+0.1": 4.54, "+0.2": 4.09}, "conductivity_over_the_bulk's_if_all_states_had_one_lifetime": 1.86}}, "density_of_states_at_the_chemical_potential_per_eV_and_atom_of_the_conductor": 0.605, "the_bulk's_density_of_states": 0.251, "work_function_eV": 4.16, "excess_energy_eV_per_atom": 0.879, "excess_energy_per_nominal_surface_J_m2": 1.25}, "PBEsol+SOC": {"lengths_scaled_by": 0.9976, "ballistic_conductance_along": {"[2-1-10]": {"in_quanta_of_2e2_over_h": 4.07, "per_area_of_the_cross_section_per_fOhm_m2": 1.2, "the_bulk's_per_fOhm_m2": 0.555, "over_the_bulk's": 2.16, "quanta_with_the_chemical_potential_shifted_by_eV": {"-0.2": 2.67, "-0.1": 4.55, "+0.1": 3.3, "+0.2": 3.68}, "conductivity_over_the_bulk's_if_all_states_had_one_lifetime": 1.49}}, "density_of_states_at_the_chemical_potential_per_eV_and_atom_of_the_conductor": 0.632, "the_bulk's_density_of_states": 0.239}}, "agreement_on_the_conductance_per_area": {"[2-1-10]": {"range_across_methods_as_percent_of_their_mean": 14, "it_is": "above the bulk's in every method"}}, "inside_the_wire": {"about": "In r²SCAN. The shares of the conductance along [2-1-10] weigh each state by its projections on the atoms' spheres, which favour d orbitals.", "a_bond_joins_atoms_of_the_ideal_cut_within_A": 3.08, "percent_of_the_bulk's_bonds_lost": 39, "mean_change_in_a_bond's_length_percent": -1.6, "widest_distance_across_between_nuclei_A": 4.4, "percent_of_atoms_that_lost_a_bond": 100, "percent_of_the_conductance_on_those": 100}, "structure_in_r²SCAN": {"repeat_A": [[4.2184, 0.0, 0.0]], "currents'_directions": {"[2-1-10]": [1.0, 0.0, 0.0]}, "atoms_A": [["Pd", 2.109, 3.788, 5.711], ["Al", 0.0, 2.851, 7.16], ["Pd", 0.0, 5.3, 8.117], ["Al", 2.109, 3.915, 8.571], ["Pd", 2.109, 1.7, 7.737], ["Al", 0.0, 5.096, 5.544], ["Al", 2.109, 6.05, 6.87]]}, "run_times": ["r²SCAN relaxation of a bulk crystal, in VASP, 4 runs (1 to 5 atoms): 14 to 93 s each on 16 vCPUs (AMD EPYC, Intel Xeon).", "r²SCAN bands of a bulk crystal, in VASP (5 atoms): 320 s on 32 vCPUs (AMD EPYC).", "PBEsol relaxation of a bulk crystal, in VASP, 4 runs (1 to 5 atoms): 7 to 89 s each on 16 vCPUs (AMD EPYC, Intel Xeon).", "PBEsol bands of a bulk crystal, in VASP (5 atoms): 315 s on 32 vCPUs (Intel Xeon).", "RPBE relaxation of a bulk crystal, in VASP, 4 runs (1 to 5 atoms): 10 to 83 s each on 16 vCPUs (AMD EPYC, Intel Xeon).", "RPBE bands of a bulk crystal, in VASP (5 atoms): 164 s on 32 vCPUs (AMD EPYC).", "PBEsol bands with spin–orbit coupling of a bulk crystal, in VASP (5 atoms): 662 s on 32 vCPUs (AMD EPYC).", "PBEsol relaxation of a wire, in VASP, 2 runs (7 atoms): 117 to 140 s each on 16 vCPUs (AMD EPYC).", "r²SCAN relaxation of a wire, in VASP (7 atoms): 476 s on 16 vCPUs (Intel Xeon).", "r²SCAN single point of a wire, in VASP, 4 runs (7 atoms): 206 to 583 s each on 16 vCPUs (AMD EPYC, Intel Xeon).", "r²SCAN bands of a wire, in VASP (7 atoms): 1,010 s on 16 vCPUs (AMD EPYC).", "r²SCAN single point of a bulk crystal, in VASP, 2 runs (1 to 5 atoms): 18 to 387 s each on 16 vCPUs (AMD EPYC).", "PBEsol bands of a wire, in VASP (7 atoms): 203 s on 16 vCPUs (AMD EPYC).", "PBEsol single point of a bulk crystal, in VASP, 2 runs (1 to 5 atoms): 14 to 219 s each on 16 vCPUs (AMD EPYC).", "RPBE bands of a wire, in VASP (7 atoms): 237 s on 16 vCPUs (Intel Xeon).", "RPBE single point of a bulk crystal, in VASP, 2 runs (1 to 5 atoms): 11 to 138 s each on 16 vCPUs (AMD EPYC, Intel Xeon).", "PBEsol bands with spin–orbit coupling of a wire, in VASP (7 atoms): 957 s on 16 vCPUs (AMD EPYC)."]}